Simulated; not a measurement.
{"formula": "MgZrN2", "space_group": "R-3m", "property": "point defect", "of": {"defect": "Li on Mg's site"}, "method": {"name": "r²SCAN supercell at one k-point, searched from several starting structures in PBEsol, corrected for its size, and set against HSE06's band edges", "program": "VASP 6.6.1, with our DFT code for the band edges and the permittivity, and pydefect 0.10.1 for the correction", "known_error": "Twenty-four acceptors' levels were 0.26 eV from measured ones on average, and mostly too deep; formation energies were 0.5 eV off for Schottky and Frenkel pairs, nearly all in halides, and a like calculation of neutral oxygen vacancies was 0.8 eV off."}, "notes": ["Charges from +1 to −1 were calculated, in a supercell of 60 atoms whose images lie 9.6 Å apart. There, at one mean-value k-point, away from Γ, VASP relaxed nine defect structures with PBEsol, and then, with r²SCAN, the best at each charge that the defect held. A relaxation stops, often at its first step in the second functional, once it is predicted to gain under 4 meV more in the first or 8 meV in the second, and that gain is counted. One that runs out of steps may have up to 50 meV left. The size correction (after Kumagai and Oba) uses a static permittivity of 24 to 62 by axis.", "N₂ is taken as no richer than at 1000 K and 1 bar, and all else is at 0 K.", "Only the nearest neighbours are listed, so longer bonds may be left out.", "The remaining notes are on the crystal's structure and ground state.", "The gap in r²SCAN is typically 20 to 30% too narrow, by our tests."], "caution": "Some of these results are doubtful; see the notes after them.", "values": {"host_band_gap_eV": 2.04, "stable_charges": [0, -1], "transition_levels": [{"charges": "0/-1", "above_valence_band_eV": 0.01, "below_conduction_band_eV": 2.04, "kind": "shallow acceptor"}], "formation_energy_with_fermi_level_at_valence_band_top_eV": {"0": 2.21, "-1": 2.22}, "formation_energy_with_fermi_level_in_mid_gap_eV": 1.2, "growth_for_these_energies": {"favours_the_defect": "most", "chemical_potentials_from_elements_at_0_K_eV": {"Li": -0.63, "Mg": -1.09}, "in_equilibrium_with": ["N₂ gas at 1000 K and 1 bar", "solid LiZr₂N₃ (structure by analogy)", "solid Li₂ZrN₂ from the Materials Project"]}}, "structure": {"cell": {"a": 3.214, "c": 15.383}, "sites": [["Mg", "3a", 0, 0, 0], ["Zr", "3b", 0, 0, 0.5], ["N", "6c", 0, 0, 0.2461]], "relaxed_in": "r²SCAN", "starting_structure": "a calculated one from the Alexandria database"}, "ground_state": {"method": "r²SCAN", "program": "our DFT code", "energy_above_hull_meV_per_atom": 11, "magnetic_order": "none"}, "notes_on_the_results": {"notes": ["Aligned by the mean electrostatic potential, HSE06's valence-band top lies 0.51 eV below r²SCAN's, and its conduction-band bottom 0.08 eV above r²SCAN's, whose gap is 1.45 eV with the supercell's settings. Unless it is said below, a deep level stays put while those edges move, so its depth changes by that edge's shift.", "The level (0/−1) is shallow: no deeper state of its hole was found by a search that began in PBEsol, and a hydrogen-like model with a calculated band mass of 0.72 free-electron masses binds it by under 0.01 eV.", "At a charge of −1, it has 6 N at 2.31 to 2.35 Å, where Mg had 6 N at 2.29 Å.", "With the Fermi level at the valence-band top, the formation energy is 4.13 eV at a charge of +1. By these runs that charge is never stable, and in a larger cell the defect may not keep it.", "The remaining notes are on the crystal's structure and ground state.", "The crystal lies 11 meV per atom above another structure of this formula, one from the Materials Project in space group I4_1/amd."]}, "run_times": {"this_property": ["Our DFT code, r²SCAN single point (4 atoms, 196 k-points): 5 s on 4 vCPUs (AMD EPYC).", "Our DFT code, HSE06 single point with band energies (4 atoms, 432 k-points, bands at 2 k-points): 21 s on 16 vCPUs (AMD EPYC).", "Our DFT code, r²SCAN single point with band energies (4 atoms, 500 k-points, bands at 4 k-points): 5 s on 4 vCPUs (AMD EPYC).", "Our DFT code, r²SCAN DFPT Γ-point phonons, permittivity and Born charges with their ground state (4 atoms, 338 k-points, further k-points of its own for the field's response): 26 s on 4 vCPUs (AMD EPYC).", "pydefect, finite-size charge corrections, 9 runs: 2 s each on 4 vCPUs (Intel Xeon), summing to 18 s.", "Its runs, timed or not, include those on the perfect crystal, and any on an element, but not those behind its hull of competing phases."]}}